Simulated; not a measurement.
{"formula": "Nd3SbO7", "space_group": "Cmcm", "property": "band gap", "method": {"name": "HSE06, without phonons or spin–orbit coupling, but for the values that name the coupling", "program": "our DFT code"}, "notes": ["Real 4f levels can lie within the gap, and absorb light below it.", "Coordinates of k are in the reciprocal axes of the conventional cell.", "The remaining notes are on the crystal's structure and ground state.", "Nd is calculated as trivalent, with its 4f electrons held in the core, so their moment and levels are left out. Its PAW file is pslibrary's, regenerated with an added f projector that was set by agreement with VASP.", "The ground state's values with spin–orbit coupling are our DFT code's without it, plus the changes that VASP finds in r²SCAN, since our DFT code can't add it with our PAW files that hold 4f electrons in the core."], "structure": {"cell": {"a": 10.939, "b": 7.546, "c": 7.664}, "sites": [["Nd", "4a", 0, 0, 0], ["Nd", "8g", 0.2267, 0.2939, 0.25], ["Sb", "4b", 0, 0.5, 0], ["O", "4c", 0, 0.4206, 0.25], ["O", "8g", 0.1317, 0.0212, 0.25], ["O", "16h", 0.1258, 0.3144, 0.5345]], "relaxed_in": "r²SCAN", "starting_structure": "a calculated one from the Materials Project"}, "values": {"band_gap_eV": 4.63, "gap_type": "indirect", "valence_top_at": "zone-boundary point k = (1, 0, 0)", "conduction_bottom_at": "Γ", "least_direct_gap_eV": 4.89, "least_direct_gap_at": "Γ", "band_gap_with_spin_orbit_eV": 4.62, "least_direct_gap_with_spin_orbit_eV": 4.87}, "ground_state": {"method": "r²SCAN", "program": "our DFT code", "energy_above_hull_meV_per_atom": 0, "band_gap_eV": 3.65, "band_gap_with_spin_orbit_eV": 3.64, "magnetic_order_without_4f_moments": "none"}, "notes_on_the_results": {"notes": ["The gap with spin–orbit coupling is HSE06's, less the 0.01 eV that the coupling takes from the gap in VASP's r²SCAN on this structure. That is only an estimate. The least direct gap with it is estimated in the same way. The coupling can't be added in our DFT code, since our PAW files with 4f electrons in the core are only scalar-relativistic."], "on_the_method": {"known_error": "In our tests on crystals other than halides to which it gave 4 to 6 eV, HSE06 missed 14 measured band gaps by 0.4 eV on average, nearly always too narrow, and 28 edges of absorption by as much, either way."}}, "run_times": {"this_property": ["Our DFT code, HSE06 single point with band energies (22 atoms, 3×3×3 k-mesh, bands at 7 k-points): 3.8 min on 16 vCPUs (AMD EPYC)."]}}